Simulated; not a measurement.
{"material": "Ni on AlGaN₂(000-1)", "family": "contacts to nitride semiconductors", "design": {"semiconductor": "AlGaN2", "face": "(000-1)", "contact": "Ni"}, "name": "Ni on AlGaN₂(000-1)", "semiconductor": "AlGaN2", "semiconductor_face": "(000-1)", "contact": "Ni", "contact_structure": "fcc", "contact_space_group": "Fm-3m", "spin": "collinear, started from parallel moments", "terminating_element": null, "segregated_element": null, "method": "Periodic cells of alternating semiconductor and contact, each with two interfaces and its own orientation of the contact, which takes the strain. The learned potential PET-MAD chose each cell's endings and arrangement. Our DFT code then relaxed all but the semiconductor's middle in r²SCAN (PAW, 480 eV). A barrier joins r²SCAN's Fermi level to the bulk's HSE06 band edges through the electrostatic potential in that middle, with spin–orbit coupling in the valence edge. It is the named face's, and the interface energy is the mean of that face's and the opposite one's. The interface energy is against the bulk semiconductor and the strained contact, whose strain energy is r²SCAN's, at the chemical potentials given, which are in the middle of any range that is left free, and against the pure element for any added atoms. What any stress in that crystal adds to their difference is taken out. The comparison with measurements doesn't test that strain energy. The interface energy with no reservoir has each cell at the potentials that favour it least, of those that the two crystals allow with the difference between the two mixed elements held as given. A relaxation has settled once its forces are under 0.12 eV/Å and the next step promises under 0.03 eV, or once they are under 0.35 eV/Å and two steps have gained under 0.03 eV.", "check_against_measurements": {"summary": "This method failed its comparison with measurements on such contacts. Against published electron barriers of 13 contacts on GaN and AlN, it was 1.16 eV off (root mean square), though studies of n-type and p-type layers differ by more than that among themselves. Within one study, the difference between two contacts was 1.00 eV off, which is worse than the 0.42 eV of predicting none. AlGaN₂, BN, most compounds and interface energies are unchecked. That comparison came before the search was made to favour stoichiometric faces, and a rerun of most of its cases was still worse than predicting none. The calculated gaps of GaN and AlN are 3.15 and 5.61 eV, against a measured 3.43 (Liu et al., MRS Proceedings) and 6.02 (Physical Review B 82, 075208, 2010). So these values are this method's, and aren't known to be a real contact's.", "properties": {}}, "notes": ["across this face the ordered alloy is a stack of pure planes, and each face is tried with only three of its four endings, so which parent compound's layer the contact meets, and a surplus of up to a plane, needn't be a preference", "on this polar face the barrier is rough, as the potential's slope in the semiconductor's middle is followed in a straight line to the face", "every interface is clean and at 0 K; the search lets the outer 3 to 4 Å of each crystal mix, which for a reactive metal can take up most or all of the contact, as that may be only 11 Å thick", "the search is short and can miss the lowest arrangement, and the barriers have no image lowering or band bending", "the k-mesh is shifted to leave out the zone's centre, so states at a band's very edge aren't sampled; a negative barrier means that the Fermi level lies in the band, and its size is rough", "VASP supplied the band edges' small steps from the k-mesh to the true extrema, and the spin–orbit shift", "the two mixed elements' chemical potentials differ as the energies of formation of AlN and GaN do, or as nearly as the contact allows", "in choosing the cells, any more or less N than a stoichiometric face has was priced at whichever end of the semiconductor's range of chemical potentials favours it least", "AlGaN₂ is an ordered crystal, which stands for the alloy with equal parts", "the search could add or remove outer atoms, so the element that meets the contact needn't be the one that usually ends this face"], "electron_barrier_eV": 2.25, "hole_barrier_eV": 1.93, "hse06_band_gap_eV": 4.18, "interface_energy_J_per_m2": 2.17, "interface_energy_with_no_reservoir_J_per_m2": 2.33, "values_are": "means over the cells", "cells_without_a_result": 0, "barrier_standard_error_eV": 0.19, "barrier_standard_error_is": "from the 0.27 eV by which such a contact's cells usually scatter", "chemical_potentials_against_the_elements_eV": {"Al": -2.6, "Ga": -0.65, "N": -0.65, "Ni": 0.0}, "cells": [{"contact_face": "(111)", "contact_strains_percent": [-2.3, -2.3], "area_angstrom2": 60.0, "formula": "Al28Ga28N58Ni84", "electron_barrier_eV": 2.36, "hole_barrier_eV": 1.82, "interface_energy_J_per_m2": 2.16, "rough_electron_barrier_at_the_opposite_face_eV": 2.26, "k_mesh": [4, 4, 1], "largest_force_eV_per_angstrom": 0.092, "relaxation_settled": true, "thickest_mixed_layer_angstrom": 0.0, "contact_atoms": 84, "contact_atoms_over_3.6_angstrom_from_the_semiconductors": 56, "structure_from_the_learned_potential": {"lattice_angstrom": [[6.291, 5.448, 0.0], [-7.864, 2.724, 0.0], [3.548, 1.108, 35.05]], "species": ["Ni", "Ni", "Ni", "Ni", "Ni", "Ni", "Ni", "Ni", "Ni", "Ni", "Ni", "Ni", "Ni", "Ni", "Ni", "Ni", "Ni", "Ni", "Ni", "Ni", "Ni", "Ni", "Ni", "Ni", "N", "N", "Ga", "Ga", "Ga", "Ga", "Ga", "Ga", "Ga", "N", "N", "N", "N", "N", "N", "N", "Al", "Al", "Al", "Al", "Al", "Al", "Al", "N", "N", "N", "N", "N", "N", "N", "Ga", "Ga", "Ga", "Ga", "Ga", "Ga", "Ga", "N", "N", "N", "N", "N", "N", "N", "Al", "Al", "Al", "Al", "Al", "Al", "Al", "N", "N", "N", "N", "N", "N", "N", "Ga", "Ga", "Ga", "Ga", "Ga", "Ga", "Ga", "N", "N", "N", "N", "N", "N", "N", "Al", "Al", "Al", "Al", "Al", "Al", "Al", "N", "N", "N", "N", "N", "N", "N", "Ga", "Ga", "Ga", "Ga", "Ga", "Ga", "Ga", "N", "N", "N", "N", "N", "N", "N", "Al", "Al", "Al", "Al", "Al", "Al", "Al", "N", "N", "N", "N", "N", "N", "N", "Ni", "Ni", "Ni", "Ni", "Ni", "Ni", "Ni", "Ni", "Ni", "Ni", "Ni", "Ni", "Ni", "Ni", "Ni", "Ni", "Ni", "Ni", "Ni", "Ni", "Ni", "Ni", "Ni", "Ni", "Ni", "Ni", "Ni", "Ni", "Ni", "Ni", "Ni", "Ni", "Ni", "Ni", "Ni", "Ni", "Ni", "Ni", "Ni", "Ni", "Ni", "Ni", "Ni", "Ni", "Ni", "Ni", "Ni", "Ni", "Ni", "Ni", "Ni", "Ni", "Ni", "Ni", "Ni", "Ni", "Ni", "Ni", "Ni", "Ni"], "cartesian_positions_angstrom": [[-6.423, 3.874, -12.648], [-4.843, 2.052, -12.656], [0.658, 5.208, -12.607], [-0.936, 7.05, -12.628], [-4.032, 4.348, -12.597], [3.02, 5.68, -12.582], [-2.482, 2.53, -12.563], [-0.947, 0.71, -12.557], [-1.692, 4.792, -12.543], [2.244, 3.406, -12.549], [-0.138, 2.963, -12.538], [-3.27, 6.61, -12.533], [-5.035, 3.419, -10.656], [0.326, 6.566, -10.66], [-3.473, 1.627, -10.57], [-7.524, 2.907, -10.601], [1.983, 4.723, -10.494], [1.166, 2.529, -10.512], [-2.73, 3.88, -10.47], [-4.286, 5.69, -10.467], [-0.421, 4.296, -10.457], [-1.19, 2.05, -10.438], [-1.973, 6.116, -10.456], [4.347, 5.206, -10.401], [-6.378, 3.776, -9.61], [1.656, 6.204, -9.593], [-3.135, 3.633, -8.062], [-1.571, 0.888, -8.059], [3.153, 3.65, -8.052], [-1.587, 6.346, -8.048], [-0.01, 3.631, -8.06], [1.575, 6.343, -7.695], [-6.294, 3.651, -7.703], [-1.571, 2.703, -7.335], [-3.158, 5.439, -7.321], [6.263, 5.418, -7.272], [-0.049, 5.429, -7.272], [1.569, 2.794, -7.27], [3.192, 5.426, -7.253], [-4.676, 2.749, -7.236], [-4.692, 2.738, -5.344], [-3.148, 5.443, -5.409], [-1.569, 2.717, -5.414], [-0.031, 5.434, -5.373], [-0.02, -0.014, -5.374], [1.572, 2.76, -5.373], [3.174, 5.432, -5.365], [-6.295, 3.639, -4.832], [3.154, 3.625, -4.801], [-3.127, 3.635, -4.808], [-1.587, 6.352, -4.806], [-1.57, 0.914, -4.803], [-0.012, 3.628, -4.806], [1.57, 6.346, -4.83], [-6.291, 3.632, -2.846], [3.145, 3.632, -2.846], [-3.145, 3.632, -2.846], [-1.573, 6.356, -2.846], [-1.573, 0.908, -2.846], [0.0, 3.632, -2.846], [1.573, 6.356, -2.846], [-4.718, 2.724, -2.178], [-3.145, 5.448, -2.178], [-1.573, 2.724, -2.178], [0.0, 5.448, -2.178], [0.0, 0.0, -2.178], [1.573, 2.724, -2.178], [3.145, 5.448, -2.178], [-4.718, 2.724, -0.286], [-3.145, 5.448, -0.286], [-1.573, 2.724, -0.286], [0.0, 5.448, -0.286], [0.0, 0.0, -0.286], [1.573, 2.724, -0.286], [3.145, 5.448, -0.286], [-6.291, 3.632, 0.286], [3.145, 3.632, 0.286], [-3.145, 3.632, 0.286], [-1.573, 6.356, 0.286], [-1.573, 0.908, 0.286], [0.0, 3.632, 0.286], [1.573, 6.356, 0.286], [-6.291, 3.632, 2.252], [3.145, 3.632, 2.252], [-3.145, 3.632, 2.252], [-1.573, 6.356, 2.252], [-1.573, 0.908, 2.252], [0.0, 3.632, 2.252], [1.573, 6.356, 2.252], [-4.718, 2.724, 2.919], [-3.145, 5.448, 2.919], [-1.573, 2.724, 2.919], [0.0, 5.448, 2.919], [0.0, 0.0, 2.919], [1.573, 2.724, 2.919], [3.145, 5.448, 2.919], [-4.717, 2.724, 4.814], [-3.143, 5.449, 4.809], [-1.573, 2.725, 4.809], [0.001, 5.447, 4.809], [0.0, 0.0, 4.814], [1.574, 2.725, 4.814], [3.146, 5.448, 4.808], [-6.291, 3.632, 5.384], [3.15, 3.635, 5.39], [-3.143, 3.635, 5.39], [-1.571, 6.352, 5.39], [-1.577, 0.91, 5.389], [-0.004, 3.633, 5.39], [1.573, 6.351, 5.39], [-1.581, 0.913, 7.349], [1.574, 6.347, 7.35], [3.153, 3.64, 7.35], [-3.142, 3.638, 7.349], [-0.006, 3.634, 7.349], [-6.291, 3.633, 7.345], [-1.57, 6.352, 7.35], [6.279, 5.446, 7.987], [1.575, 2.737, 7.985], [-4.71, 2.717, 7.985], [0.002, 5.445, 8.035], [-1.578, 2.726, 8.032], [-3.142, 5.454, 8.033], [3.146, 5.45, 8.041], [-1.567, 8.17, 9.874], [1.57, 2.723, 9.872], [-4.716, 2.729, 9.872], [0.003, 5.45, 9.931], [-1.571, 2.723, 9.928], [3.147, 5.449, 9.938], [-3.146, 5.45, 9.93], [-6.288, 3.633, 10.298], [0.006, 3.617, 10.468], [-1.563, 6.369, 10.471], [-3.159, 3.634, 10.467], [-1.559, 0.897, 10.493], [3.13, 3.628, 10.488], [1.578, 6.372, 10.49], [-6.281, 3.633, 12.182], [-0.86, 6.798, 12.252], [0.042, 2.806, 12.25], [-3.867, 4.021, 12.252], [-0.837, 0.529, 12.286], [2.467, 3.195, 12.286], [-4.741, 1.726, 12.287], [-2.363, 2.273, 12.395], [0.803, 4.982, 12.4], [-3.122, 6.366, 12.399], [-1.561, 4.541, 12.462], [3.157, 5.447, 12.545], [-7.33, 2.737, 14.271], [1.331, 2.264, 14.269], [-4.983, 3.171, 14.27], [-1.029, 1.828, 14.35], [-4.178, 5.432, 14.352], [0.518, 6.359, 14.354], [-0.242, 4.077, 14.401], [-1.821, 5.914, 14.403], [-2.624, 3.627, 14.398], [2.107, 4.518, 14.433], [4.485, 5.003, 14.433], [-3.417, 1.372, 14.43], [1.84, 5.897, 16.423], [-1.306, 3.173, 16.398], [-3.677, 2.73, 16.39], [-6.02, 2.271, 16.35], [-2.073, 7.268, 16.398], [-0.509, 5.444, 16.406], [-2.875, 4.996, 16.402], [-5.238, 4.538, 16.348], [0.272, 1.358, 16.346], [-2.088, 0.91, 16.418], [3.422, 4.079, 16.424], [1.058, 3.614, 16.397], [-4.712, 1.817, 18.418], [-1.561, 4.535, 18.412], [-3.932, 4.088, 18.405], [-6.287, 3.63, 18.39], [-0.773, 0.446, 18.417], [-0.768, 6.808, 18.418], [-3.132, 6.351, 18.43], [2.365, 3.171, 18.424], [0.007, 2.714, 18.405], [-2.355, 2.266, 18.412], [3.158, 5.442, 18.44], [0.8, 4.988, 18.432], [-4.989, 3.183, 20.433], [-1.814, 5.892, 20.43], [-4.195, 5.443, 20.446], [1.31, 2.267, 20.443], [-1.038, 1.799, 20.418], [-7.328, 2.714, 20.453], [4.473, 4.974, 20.462], [2.113, 4.539, 20.46], [-0.244, 4.081, 20.432], [-2.618, 3.624, 20.407], [-3.398, 1.354, 20.439], [0.546, 6.36, 20.453]]}, "structure_relaxed_in_r2scan": {"lattice_angstrom": [[6.291, 5.448, 0.0], [-7.864, 2.724, 0.0], [3.551, 1.08, 35.135]], "species": ["Ni", "Ni", "Ni", "Ni", "Ni", "Ni", "Ni", "Ni", "Ni", "Ni", "Ni", "Ni", "Ni", "Ni", "Ni", "Ni", "Ni", "Ni", "Ni", "Ni", "Ni", "Ni", "Ni", "Ni", "N", "N", "Ga", "Ga", "Ga", "Ga", "Ga", "Ga", "Ga", "N", "N", "N", "N", "N", "N", "N", "Al", "Al", "Al", "Al", "Al", "Al", "Al", "N", "N", "N", "N", "N", "N", "N", "Ga", "Ga", "Ga", "Ga", "Ga", "Ga", "Ga", "N", "N", "N", "N", "N", "N", "N", "Al", "Al", "Al", "Al", "Al", "Al", "Al", "N", "N", "N", "N", "N", "N", "N", "Ga", "Ga", "Ga", "Ga", "Ga", "Ga", "Ga", "N", "N", "N", "N", "N", "N", "N", "Al", "Al", "Al", "Al", "Al", "Al", "Al", "N", "N", "N", "N", "N", "N", "N", "Ga", "Ga", "Ga", "Ga", "Ga", "Ga", "Ga", "N", "N", "N", "N", "N", "N", "N", "Al", "Al", "Al", "Al", "Al", "Al", "Al", "N", "N", "N", "N", "N", "N", "N", "Ni", "Ni", "Ni", "Ni", "Ni", "Ni", "Ni", "Ni", "Ni", "Ni", "Ni", "Ni", "Ni", "Ni", "Ni", "Ni", "Ni", "Ni", "Ni", "Ni", "Ni", "Ni", "Ni", "Ni", "Ni", "Ni", "Ni", "Ni", "Ni", "Ni", "Ni", "Ni", "Ni", "Ni", "Ni", "Ni", "Ni", "Ni", "Ni", "Ni", "Ni", "Ni", "Ni", "Ni", "Ni", "Ni", "Ni", "Ni", "Ni", "Ni", "Ni", "Ni", "Ni", "Ni", "Ni", "Ni", "Ni", "Ni", "Ni", "Ni"], "cartesian_positions_angstrom": [[-6.423, 3.883, -12.675], [-4.845, 2.062, -12.67], [0.657, 5.221, -12.632], [-0.935, 7.059, -12.649], [-4.04, 4.359, -12.62], [3.022, 5.694, -12.604], [-2.484, 2.539, -12.604], [-0.938, 0.718, -12.589], [-1.697, 4.799, -12.565], [2.243, 3.416, -12.588], [-0.138, 2.974, -12.57], [-3.27, 6.618, -12.564], [-5.049, 3.436, -10.655], [0.338, 6.559, -10.663], [-3.498, 1.633, -10.576], [-7.508, 2.908, -10.604], [1.974, 4.725, -10.518], [1.164, 2.529, -10.515], [-2.744, 3.88, -10.497], [-4.291, 5.71, -10.494], [-0.433, 4.277, -10.468], [-1.212, 2.045, -10.497], [-1.965, 6.116, -10.486], [4.363, 5.213, -10.428], [-6.38, 3.785, -9.586], [1.662, 6.184, -9.577], [-3.139, 3.63, -8.07], [-1.572, 0.887, -8.07], [3.151, 3.645, -8.059], [-1.582, 6.344, -8.054], [-0.007, 3.632, -8.063], [1.575, 6.34, -7.697], [-6.295, 3.646, -7.696], [-1.569, 2.704, -7.334], [-3.155, 5.436, -7.318], [6.261, 5.42, -7.266], [-0.045, 5.428, -7.261], [1.571, 2.788, -7.259], [3.193, 5.422, -7.249], [-4.68, 2.743, -7.226], [-4.693, 2.735, -5.344], [-3.148, 5.441, -5.414], [-1.568, 2.716, -5.42], [-0.031, 5.433, -5.374], [-0.022, -0.015, -5.376], [1.572, 2.758, -5.373], [3.174, 5.43, -5.369], [-6.294, 3.637, -4.819], [3.155, 3.625, -4.795], [-3.125, 3.635, -4.804], [-1.586, 6.351, -4.799], [-1.57, 0.914, -4.797], [-0.011, 3.628, -4.8], [1.572, 6.344, -4.816], [-6.291, 3.632, -2.846], [3.145, 3.632, -2.846], [-3.145, 3.632, -2.846], [-1.573, 6.356, -2.846], [-1.573, 0.908, -2.846], [0.0, 3.632, -2.846], [1.573, 6.356, -2.846], [-4.718, 2.724, -2.178], [-3.145, 5.448, -2.178], [-1.573, 2.724, -2.178], [0.0, 5.448, -2.178], [0.0, 0.0, -2.178], [1.573, 2.724, -2.178], [3.145, 5.448, -2.178], [-4.718, 2.724, -0.286], [-3.145, 5.448, -0.286], [-1.573, 2.724, -0.286], [0.0, 5.448, -0.286], [0.0, 0.0, -0.286], [1.573, 2.724, -0.286], [3.145, 5.448, -0.286], [-6.291, 3.632, 0.286], [3.145, 3.632, 0.286], [-3.145, 3.632, 0.286], [-1.573, 6.356, 0.286], [-1.573, 0.908, 0.286], [0.0, 3.632, 0.286], [1.573, 6.356, 0.286], [-6.291, 3.632, 2.252], [3.145, 3.632, 2.252], [-3.145, 3.632, 2.252], [-1.573, 6.356, 2.252], [-1.573, 0.908, 2.252], [0.0, 3.632, 2.252], [1.573, 6.356, 2.252], [-4.718, 2.724, 2.919], [-3.145, 5.448, 2.919], [-1.573, 2.724, 2.919], [0.0, 5.448, 2.919], [0.0, 0.0, 2.919], [1.573, 2.724, 2.919], [3.145, 5.448, 2.919], [-4.72, 2.723, 4.812], [-3.145, 5.448, 4.808], [-1.574, 2.725, 4.808], [-0.001, 5.447, 4.808], [-0.001, 0.0, 4.812], [1.573, 2.723, 4.812], [3.145, 5.448, 4.807], [-6.291, 3.631, 5.378], [3.148, 3.634, 5.377], [-3.146, 3.633, 5.377], [-1.572, 6.354, 5.377], [-1.576, 0.909, 5.376], [-0.003, 3.632, 5.377], [1.572, 6.352, 5.377], [-1.579, 0.909, 7.335], [1.572, 6.351, 7.335], [3.147, 3.635, 7.336], [-3.147, 3.632, 7.336], [-0.004, 3.632, 7.336], [-6.292, 3.63, 7.342], [-1.574, 6.354, 7.336], [6.28, 5.444, 7.976], [1.573, 2.731, 7.972], [-4.714, 2.715, 7.978], [-0.001, 5.447, 8.0], [-1.577, 2.723, 7.996], [-3.146, 5.448, 7.998], [3.143, 5.448, 8.002], [-1.575, 8.173, 9.87], [1.57, 2.719, 9.866], [-4.726, 2.721, 9.874], [-0.011, 5.451, 9.894], [-1.569, 2.723, 9.889], [3.143, 5.445, 9.897], [-3.152, 5.438, 9.891], [-6.295, 3.631, 10.325], [-0.0, 3.627, 10.436], [-1.58, 6.36, 10.447], [-3.152, 3.625, 10.442], [-1.574, 0.905, 10.464], [3.138, 3.628, 10.453], [1.569, 6.353, 10.474], [-6.279, 3.641, 12.26], [-0.837, 6.802, 12.284], [0.032, 2.804, 12.273], [-3.872, 4.05, 12.282], [-0.834, 0.524, 12.319], [2.453, 3.213, 12.309], [-4.726, 1.753, 12.326], [-2.363, 2.281, 12.425], [0.818, 4.999, 12.417], [-3.123, 6.382, 12.42], [-1.558, 4.551, 12.424], [3.161, 5.46, 12.557], [-7.329, 2.74, 14.323], [1.327, 2.28, 14.32], [-4.975, 3.185, 14.327], [-1.016, 1.832, 14.374], [-4.189, 5.44, 14.37], [0.521, 6.38, 14.379], [-0.244, 4.094, 14.393], [-1.824, 5.917, 14.4], [-2.613, 3.642, 14.398], [2.106, 4.538, 14.444], [4.48, 5.01, 14.448], [-3.403, 1.381, 14.45], [1.843, 5.909, 16.448], [-1.297, 3.181, 16.419], [-3.662, 2.731, 16.419], [-6.017, 2.276, 16.399], [-2.08, 7.265, 16.419], [-0.513, 5.454, 16.423], [-2.877, 4.994, 16.42], [-5.236, 4.541, 16.4], [0.278, 1.363, 16.398], [-2.079, 0.91, 16.448], [3.417, 4.083, 16.447], [1.058, 3.63, 16.414], [-4.709, 1.812, 18.462], [-1.558, 4.531, 18.442], [-3.926, 4.082, 18.446], [-6.281, 3.623, 18.451], [-0.77, 0.445, 18.455], [-0.767, 6.804, 18.452], [-3.13, 6.348, 18.459], [2.368, 3.166, 18.456], [0.011, 2.71, 18.446], [-2.349, 2.263, 18.452], [3.161, 5.44, 18.472], [0.8, 4.981, 18.463], [-4.976, 3.166, 20.487], [-1.815, 5.879, 20.473], [-4.187, 5.43, 20.494], [1.319, 2.255, 20.49], [-1.033, 1.786, 20.478], [-7.326, 2.7, 20.5], [4.476, 4.961, 20.508], [2.114, 4.524, 20.497], [-0.246, 4.068, 20.488], [-2.61, 3.61, 20.462], [-3.394, 1.339, 20.49], [0.543, 6.342, 20.5]]}}, {"contact_face": "(111)", "contact_strains_percent": [-3.3, -3.3], "area_angstrom2": 34.3, "formula": "Al16Ga16N33Ni49", "electron_barrier_eV": 2.14, "hole_barrier_eV": 2.04, "interface_energy_J_per_m2": 2.17, "rough_electron_barrier_at_the_opposite_face_eV": 2.23, "k_mesh": [6, 6, 1], "largest_force_eV_per_angstrom": 0.053, "relaxation_settled": true, "thickest_mixed_layer_angstrom": 0.0, "contact_atoms": 49, "contact_atoms_over_3.6_angstrom_from_the_semiconductors": 34, "structure_from_the_learned_potential": {"lattice_angstrom": [[6.291, 0.0, 0.0], [3.145, 5.448, 0.0], [-0.503, 1.614, 35.109]], "species": ["Ni", "Ni", "Ni", "Ni", "Ni", "Ni", "Ni", "Ni", "Ni", "Ni", "Ni", "Ni", "Ni", "Ni", "N", "Ga", "Ga", "Ga", "Ga", "N", "N", "N", "N", "Al", "Al", "Al", "Al", "N", "N", "N", "N", "Ga", "Ga", "Ga", "Ga", "N", "N", "N", "N", "Al", "Al", "Al", "Al", "N", "N", "N", "N", "Ga", "Ga", "Ga", "Ga", "N", "N", "N", "N", "Al", "Al", "Al", "Al", "N", "N", "N", "N", "Ga", "Ga", "Ga", "Ga", "N", "N", "N", "N", "Al", "Al", "Al", "Al", "N", "N", "N", "N", "Ni", "Ni", "Ni", "Ni", "Ni", "Ni", "Ni", "Ni", "Ni", "Ni", "Ni", "Ni", "Ni", "Ni", "Ni", "Ni", "Ni", "Ni", "Ni", "Ni", "Ni", "Ni", "Ni", "Ni", "Ni", "Ni", "Ni", "Ni", "Ni", "Ni", "Ni", "Ni", "Ni", "Ni", "Ni"], "cartesian_positions_angstrom": [[4.599, 1.005, -12.631], [6.85, 1.794, -12.583], [7.304, 4.112, -12.576], [2.795, 2.553, -12.566], [3.261, 4.875, -12.559], [2.331, 0.224, -12.545], [5.055, 3.35, -12.54], [6.016, 0.736, -10.597], [6.809, 5.364, -10.573], [4.127, 2.351, -10.534], [6.415, 3.088, -10.469], [2.354, 3.839, -10.472], [1.889, 1.528, -10.46], [4.601, 4.635, -10.32], [4.628, 0.975, -9.579], [3.164, 3.635, -8.062], [1.566, 0.886, -8.05], [6.287, 3.639, -8.045], [4.712, 0.912, -7.675], [1.581, 2.719, -7.34], [3.174, 5.428, -7.263], [6.252, 5.422, -7.256], [4.718, 2.771, -7.255], [0.02, -0.013, -5.369], [7.867, 2.722, -5.414], [6.27, 5.434, -5.366], [4.719, 2.749, -5.365], [4.717, 0.907, -4.834], [6.3, 3.626, -4.804], [1.571, 0.914, -4.805], [3.138, 3.627, -4.804], [4.718, 0.908, -2.846], [6.291, 3.632, -2.846], [1.573, 0.908, -2.846], [3.145, 3.632, -2.846], [0.0, 0.0, -2.178], [7.864, 2.724, -2.178], [6.291, 5.448, -2.178], [4.718, 2.724, -2.178], [0.0, 0.0, -0.286], [7.864, 2.724, -0.286], [6.291, 5.448, -0.286], [4.718, 2.724, -0.286], [4.718, 0.908, 0.286], [6.291, 3.632, 0.286], [1.573, 0.908, 0.286], [3.145, 3.632, 0.286], [4.718, 0.908, 2.252], [6.291, 3.632, 2.252], [1.573, 0.908, 2.252], [3.145, 3.632, 2.252], [0.0, 0.0, 2.919], [7.864, 2.724, 2.919], [6.291, 5.448, 2.919], [4.718, 2.724, 2.919], [0.002, -0.001, 4.815], [7.866, 2.724, 4.811], [6.291, 5.449, 4.809], [4.72, 2.723, 4.809], [4.716, 0.907, 5.388], [6.291, 3.632, 5.388], [1.575, 0.91, 5.39], [3.149, 3.628, 5.392], [6.291, 3.635, 7.342], [4.715, 0.903, 7.344], [1.57, 0.915, 7.351], [3.155, 3.626, 7.355], [3.142, 5.448, 7.986], [3.14, -0.002, 8.024], [7.859, 2.736, 8.022], [4.734, 2.714, 8.028], [3.148, 5.44, 9.873], [3.13, 0.013, 9.917], [7.873, 2.739, 9.912], [4.735, 2.709, 9.924], [3.176, 3.631, 10.39], [1.545, 0.927, 10.407], [4.722, 0.876, 10.465], [6.296, 3.642, 10.578], [3.582, 3.91, 12.238], [4.988, 0.107, 12.253], [1.022, 0.795, 12.252], [5.899, 4.631, 12.322], [3.2, 1.584, 12.424], [5.454, 2.357, 12.418], [7.685, 3.156, 12.453], [3.19, 5.221, 14.298], [2.291, 0.529, 14.369], [4.976, 3.662, 14.381], [7.238, 4.459, 14.4], [2.743, 2.888, 14.405], [4.548, 1.328, 14.408], [6.798, 2.092, 14.419], [4.536, 4.958, 16.396], [8.585, 4.182, 16.413], [6.336, 3.401, 16.434], [4.091, 2.624, 16.433], [1.846, 1.842, 16.438], [5.89, 1.06, 16.418], [3.638, 0.289, 16.428], [0.946, 0.802, 18.463], [4.992, 0.025, 18.457], [5.886, 4.698, 18.46], [3.642, 3.919, 18.453], [7.686, 3.14, 18.467], [5.442, 2.36, 18.463], [3.193, 1.582, 18.467], [6.788, 2.097, 20.505], [4.548, 1.317, 20.489], [2.295, 0.545, 20.511], [3.198, 5.209, 20.503], [7.24, 4.436, 20.493], [4.993, 3.662, 20.49], [2.74, 2.876, 20.496]]}, "structure_relaxed_in_r2scan": {"lattice_angstrom": [[6.291, 0.0, 0.0], [3.145, 5.448, 0.0], [-0.534, 1.646, 35.205]], "species": ["Ni", "Ni", "Ni", "Ni", "Ni", "Ni", "Ni", "Ni", "Ni", "Ni", "Ni", "Ni", "Ni", "Ni", "N", "Ga", "Ga", "Ga", "Ga", "N", "N", "N", "N", "Al", "Al", "Al", "Al", "N", "N", "N", "N", "Ga", "Ga", "Ga", "Ga", "N", "N", "N", "N", "Al", "Al", "Al", "Al", "N", "N", "N", "N", "Ga", "Ga", "Ga", "Ga", "N", "N", "N", "N", "Al", "Al", "Al", "Al", "N", "N", "N", "N", "Ga", "Ga", "Ga", "Ga", "N", "N", "N", "N", "Al", "Al", "Al", "Al", "N", "N", "N", "N", "Ni", "Ni", "Ni", "Ni", "Ni", "Ni", "Ni", "Ni", "Ni", "Ni", "Ni", "Ni", "Ni", "Ni", "Ni", "Ni", "Ni", "Ni", "Ni", "Ni", "Ni", "Ni", "Ni", "Ni", "Ni", "Ni", "Ni", "Ni", "Ni", "Ni", "Ni", "Ni", "Ni", "Ni", "Ni"], "cartesian_positions_angstrom": [[4.612, 0.999, -12.658], [6.863, 1.787, -12.612], [7.32, 4.106, -12.606], [2.807, 2.547, -12.603], [3.276, 4.871, -12.587], [2.347, 0.217, -12.572], [5.069, 3.344, -12.567], [6.019, 0.734, -10.603], [6.828, 5.359, -10.572], [4.137, 2.336, -10.545], [6.428, 3.095, -10.496], [2.376, 3.822, -10.502], [1.888, 1.518, -10.493], [4.61, 4.629, -10.343], [4.64, 0.972, -9.562], [3.158, 3.638, -8.069], [1.561, 0.894, -8.056], [6.283, 3.646, -8.049], [4.709, 0.917, -7.673], [1.575, 2.725, -7.337], [3.171, 5.43, -7.263], [6.247, 5.43, -7.253], [4.717, 2.776, -7.254], [0.018, -0.011, -5.373], [7.864, 2.725, -5.416], [6.267, 5.438, -5.368], [4.717, 2.753, -5.369], [4.716, 0.91, -4.826], [6.298, 3.63, -4.8], [1.569, 0.917, -4.802], [3.137, 3.63, -4.801], [4.718, 0.908, -2.846], [6.291, 3.632, -2.846], [1.573, 0.908, -2.846], [3.145, 3.632, -2.846], [0.0, 0.0, -2.178], [7.864, 2.724, -2.178], [6.291, 5.448, -2.178], [4.718, 2.724, -2.178], [0.0, 0.0, -0.286], [7.864, 2.724, -0.286], [6.291, 5.448, -0.286], [4.718, 2.724, -0.286], [4.718, 0.908, 0.286], [6.291, 3.632, 0.286], [1.573, 0.908, 0.286], [3.145, 3.632, 0.286], [4.718, 0.908, 2.252], [6.291, 3.632, 2.252], [1.573, 0.908, 2.252], [3.145, 3.632, 2.252], [0.0, 0.0, 2.919], [7.864, 2.724, 2.919], [6.291, 5.448, 2.919], [4.718, 2.724, 2.919], [0.004, -0.009, 4.812], [7.869, 2.715, 4.808], [6.293, 5.441, 4.807], [4.721, 2.714, 4.807], [4.719, 0.898, 5.382], [6.295, 3.623, 5.378], [1.578, 0.9, 5.384], [3.151, 3.62, 5.385], [6.299, 3.613, 7.33], [4.722, 0.884, 7.34], [1.579, 0.892, 7.344], [3.16, 3.611, 7.347], [3.151, 5.43, 7.978], [3.149, -0.028, 8.009], [7.867, 2.713, 8.003], [4.74, 2.698, 8.008], [3.157, 5.42, 9.87], [3.143, -0.026, 9.904], [7.886, 2.705, 9.894], [4.734, 2.684, 9.902], [3.178, 3.61, 10.385], [1.566, 0.894, 10.403], [4.724, 0.858, 10.438], [6.306, 3.599, 10.588], [3.57, 3.924, 12.276], [4.976, 0.132, 12.289], [1.005, 0.825, 12.293], [5.878, 4.676, 12.388], [3.187, 1.609, 12.426], [5.449, 2.396, 12.451], [7.654, 3.195, 12.46], [3.186, 5.242, 14.348], [2.287, 0.556, 14.408], [4.967, 3.687, 14.431], [7.237, 4.478, 14.44], [2.727, 2.909, 14.412], [4.543, 1.356, 14.422], [6.788, 2.114, 14.452], [4.532, 4.98, 16.45], [8.582, 4.199, 16.454], [6.331, 3.423, 16.48], [4.082, 2.643, 16.474], [1.838, 1.864, 16.477], [5.88, 1.083, 16.461], [3.634, 0.311, 16.467], [0.937, 0.825, 18.514], [4.98, 0.048, 18.506], [5.876, 4.719, 18.515], [3.632, 3.938, 18.504], [7.677, 3.162, 18.517], [5.433, 2.381, 18.518], [3.184, 1.603, 18.517], [6.774, 2.123, 20.566], [4.534, 1.342, 20.555], [2.284, 0.569, 20.572], [3.184, 5.233, 20.559], [7.226, 4.46, 20.549], [4.977, 3.686, 20.555], [2.726, 2.899, 20.558]]}}], "notes_on_the_results": {"notes": ["the search could add or remove atoms at the chemical potentials given, as if from a reservoir, and the interface energy includes what that gained; had the two crystals been their only source, with pure elements left over or the alloy's proportions shifted, the same cells would give 2.33 J/m², or less if those elements reacted in turn", "the learned potential has no spin; in r²SCAN the moments were started parallel, and some may have turned over; no other start was tried, though another order may lie lower, and the real crystal may be antiferromagnetic or nonmagnetic"]}, "run_times": ["structure search with the learned potential PET-MAD, 3 runs (114 to 198 atoms): 603 to 1,037 s each on 16 vCPUs (AMD EPYC).", "r²SCAN relaxation in our DFT code, 2 runs (114 to 198 atoms): 389 to 601 s each on 16 vCPUs (AMD EPYC).", "r²SCAN single point in our DFT code (198 atoms): 7,327 s on 60 vCPUs (Intel Xeon).", "r²SCAN single point in our DFT code (114 atoms): 469 s on 16 vCPUs (AMD EPYC).", "r²SCAN relaxation of the bulk contact, strained and unstrained, in our DFT code, 2 runs (1 atoms): 14 to 37 s each on 4 vCPUs (AMD EPYC)."]}